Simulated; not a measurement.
{"formula": "Ag2WO4", "space_group": "Fd-3m", "property": "electric field gradients and quadrupole couplings", "method": {"name": "r²SCAN", "program": "dft", "known_error": "In our tests on 74 crystals, 83 quadrupole couplings of various elements lay typically 10% from the measured ones, and within 25% four times in five, though small ones can be far off."}, "notes": ["The gradients are for atoms at rest. Vzz is the tensor's principal value of largest size. A coupling is the size of eQVzz/h, for the isotope's tabulated quadrupole moment Q (Stone, IAEA, INDC(NDS)-0833, 2021).", "Spin–orbit coupling is left out, which can move the gradients at and beside W. In our tests it moved some heavy elements' by next to nothing, and Bi's in Bi₂Se₃ by over half.", "The remaining notes are on the crystal's structure and ground state.", "r²SCAN puts Cu's and Ag's filled d levels too high, so such a compound's gap is typically 0.8 to 1.5 eV too narrow, and can close."], "caution": "The crystal's structure or ground state is in some doubt; see the notes after the results.", "values": {"sites": {"Ag": {"Vzz_1e21_V_per_m2": 4.68, "asymmetry": 0.0}, "W": {"Vzz_1e21_V_per_m2": 0.0}, "O": {"Vzz_1e21_V_per_m2": 2.45, "asymmetry": 0.0, "Vzz_axis": "along ⟨111⟩ (towards a neighbouring W)", "isotope": "17O", "quadrupole_coupling_size_MHz": 1.51, "highest_NQR_line_MHz": 0.454}}}, "structure": {"origin_choice": 2, "cell": {"a": 9.345}, "sites": [["Ag", "16c", 0, 0, 0], ["W", "8b", 0.375, 0.375, 0.375], ["O", "32e", 0.2646, 0.2646, 0.2646]], "relaxed_in": "r²SCAN", "starting_structure": "a calculated one from the Open Quantum Materials Database"}, "ground_state": {"method": "r²SCAN", "program": "dft", "energy_above_hull_meV_per_atom": 16, "magnetic_order": "none"}, "notes_on_the_results": {"notes": ["Among the atoms of O, Vzz lies along 4 different directions.", "By Löwdin's projections, O's p orbital along the axis of Vzz holds 1.58 electrons, and the two across it 1.68 each on average. These counts move charge from anions to cations, so they compare only between sites with like neighbours, and to about 0.03 electron. In our tests an imbalance of under 0.2 electron followed the gradient poorly.", "The remaining notes are on the crystal's structure and ground state.", "The crystal lies 16 meV per atom above another structure of this formula, one from the Materials Project in space group Pnnm."]}, "run_times": {"this_property": ["r²SCAN single point with electric field gradients (14 atoms, 6×6×6 k-mesh): 8 s on 4 vCPUs (AMD EPYC).", "r²SCAN single point (14 atoms, 6×6×6 k-mesh): 10 s on 4 vCPUs (AMD EPYC).", "Together these used 72 vCPU-seconds."]}}